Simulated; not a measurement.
{"formula": "N2H7I", "space_group": "Pbcn", "property": "relaxed structure and formation energy", "method": {"name": "r²SCAN+rVV10", "program": "dft", "known_error": "On molecular and organic crystals with hydrogen in our tests, none with a Hubbard U, it put 14 formation energies 0.1 eV per atom below their measured enthalpies, and made volumes 5% too small, on average. Its competing phases and elements may have used any of our builds. Put on one zero, their energies agreed within 0.13 meV per atom in nine of ten, but about one magnetic run in fifty ended in another state."}, "notes": ["A learned potential took the relaxation's first steps, and DFT finished it. No distortion of lower symmetry was looked for, except any that an order of spins or orbitals brings, so the crystal may be unstable against one.", "The values with spin–orbit coupling rest on a further run, with no atom moved. All the others leave it out.", "The hull is built from a list of measured and predicted phases of these elements, in the same method. Most of those were relaxed by a learned potential and then loosely by DFT, which in a few left the potential's cell as it was.", "The formation energy leaves out zero-point energy, which matters with so much hydrogen, and in our tests those of compounds rich in N–H bonds lay 0.06 to 0.19 eV per atom below their measured enthalpies.", "The cohesive energy is relative to free atoms, and not to free molecules.", "A label such as H1 counts that element's sites, in the structure's order.", "Our list of phases has no other structure of this formula, so none was compared.", "In a crystal of molecules, the gap in r²SCAN+rVV10 was typically 35 to 45% narrower than by G₀W₀ in our tests.", "With spin–orbit coupling a gap in r²SCAN+rVV10 is usually too narrow, so it needn't be nearer the real one than the gap without."], "values": {"formation_energy_eV_per_atom": -0.445, "energy_above_hull_meV_per_atom": 0, "cohesive_energy_eV_per_atom": 3.19, "band_gap_eV": 4.24, "gap_is_direct": true, "least_direct_gap_eV": 4.24, "density_g_per_cm3": 2.12, "volume_Å3_per_atom": 12.72, "magnetic_order": "none", "formation_energy_with_spin_orbit_eV_per_atom": -0.443, "band_gap_with_spin_orbit_eV": 3.98, "least_direct_gap_with_spin_orbit_eV": 3.98, "dimensions_of_bonding": 0, "is_polar": false, "nearest_neighbours_Å": {"N–H": 1.02, "H–I": 2.72}, "neighbours": {"N": "4 H (3 at 1.02 and 1 at 1.30 Å)", "H1": "2 N at 1.30 Å (180° apart)", "H2": "1 N at 1.02 Å, facing 1 I at 2.72 Å (N–H···I 173°)", "H3": "1 N at 1.02 Å, facing 1 I at 2.89 Å (N–H···I 143°)", "H4": "1 N at 1.02 Å, facing 1 I at 2.78 Å (N–H···I 150°)", "I": "4 H (2 at 2.72 and 2 at 2.78 Å)"}, "lowest_mixture_of_other_formulas": [{"formula": "NH4I", "space_group": "P4/nmm", "share_of_atoms": 0.6, "formation_energy_eV_per_atom": -0.499, "structure_is_from": "the Materials Project"}, {"formula": "NH3", "space_group": "P2_13", "share_of_atoms": 0.4, "formation_energy_eV_per_atom": -0.365, "structure_is_from": "the Materials Project"}], "energy_above_that_mixture_meV_per_atom": 0}, "structure": {"cell": {"a": 7.051, "b": 7.462, "c": 9.668}, "sites": [["N", "8d", 0.1181, 0.1331, 0.0066], ["H", "4a", 0, 0, 0], ["H", "8d", 0.0754, 0.2279, 0.0765], ["H", "8d", 0.1325, 0.1948, 0.9131], ["H", "8d", 0.2481, 0.0887, 0.0381], ["I", "4c", 0, 0.506, 0.25]], "relaxed_in": "r²SCAN+rVV10", "before_relaxation": {"source": "a calculated one from the Alexandria database", "space_group": "Pbcn", "cell": {"a": 7.542, "b": 7.618, "c": 9.502}, "sites": [["N", "8d", 0.1237, 0.1191, 0.0133], ["H", "4a", 0, 0, 0], ["H", "8d", 0.0761, 0.231, 0.0615], ["H", "8d", 0.1743, 0.1535, 0.917], ["H", "8d", 0.228, 0.0743, 0.0739], ["I", "4c", 0, 0.4945, 0.25]]}}, "notes_on_the_results": {"notes": ["The strongest bonds, judged by their lengths, form separate N₂H₇ groups and single I atoms, and the shortest contact between those is H–I at 2.72 Å. Between atoms other than H it is N–I at 3.70 Å.", "The formation energy is relative to N₂ molecules, H₂ molecules and solid I₂.", "No moments survive from a start with parallel spins.", "The band gap is direct, at Γ."]}, "run_times": {"relaxation_and_ground_state": ["The learned potential PET-MAD, first guess at the structure, which DFT may not use (40 atoms): 14 s on 4 vCPUs (AMD EPYC).", "r²SCAN+rVV10 single point (40 atoms, 3×3×3 k-mesh, spin-polarised): 11 s on 16 vCPUs (Intel Xeon).", "r²SCAN+rVV10 single point (40 atoms, 18 k-points): 14 s on 4 vCPUs (Intel Xeon).", "r²SCAN+rVV10 relaxation, 2 runs (40 atoms): 9 s (72 k-points, 2 steps) and 22 s (3×3×3 k-mesh, 9 steps) on 16 vCPUs (Intel Xeon).", "r²SCAN+rVV10 single point with band energies, 2 runs (40 atoms, 24 k-points): 9 s (bands at 8 k-points) and 18 s (bands at 42 k-points) on 16 vCPUs (Intel Xeon).", "r²SCAN+rVV10+SOC single point with band energies, 2 runs (40 atoms, 18 k-points): 26 s (with a search for the band edges over many further k-points) and 28 s (bands at 11 k-points) on 16 vCPUs (Intel Xeon).", "Together these used 35 vCPU-minutes."]}}